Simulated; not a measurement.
{"material": "amorphous Sn₆₆Zn₂₉Si₅ oxide", "family": "amorphous oxide semiconductors", "design": {"base": "Sn", "second": "Si", "second_percent": 5, "third": "Zn", "third_percent": 29, "fourth": null, "fourth_percent": 0}, "nominal_atomic_percent": {"O": 63.1, "Si": 1.85, "Sn": 24.35, "Zn": 10.7}, "method": "The learned potential PET-MAD-S 1.6 cooled 6 melts of about 99 atoms (starting temperature 3300 to 4100 K) at 73 to 89 K/ps, with its pressure corrected to DFT's, to 45% of their starting temperature, and then to 300 K in a few ps. r²SCAN+rVV10 then relaxed each glass's atoms and volume at 0 K. Springs kept the hot anions from pairing. So fast a quench leaves more disorder than a real glass has, and the composition may really crystallise or unmix. VASP then calculated the cells in r²SCAN+rVV10 at one k-point, without spin. A cell counts as relaxed if no force is over 0.15 eV/Å. A learned potential proposes how the ions follow a strain or a field, and directions in which it slides are pinned. That can leave one cell's modulus a fifth too high. The moduli are Voigt's averages, an upper bound. Neighbours are counted within 1.32 times the cation's usual distance to its three nearest anions, and their means are over the cations. The mean bond length averages each kind of bond's median. The formation energy is from the elements' crystals and molecules, whose runs had their own cutoff and k-meshes, with no correction. The electrons' responses are plain r²SCAN's. ε∞ is from our DFT code, by perturbation theory on a 3×3×3 mesh, with the cells as VASP had relaxed them. The ions' part of κ is VASP's, with Born charges from a finite field at one k-point. The spectrum is VASP's, of independent electrons on a 3×3×3 mesh, with the empty bands raised by HSE06's shift. Tauc's line is fitted where α is 30,000 to 200,000 per cm, and no gap is given where it ends well below the cells' lowest transitions. The index is at 633 nm, from our DFT code's ε∞, with that spectrum's dispersion.", "check_against_measurements": {"summary": "Against measurements on dense films and bulk glasses of oxides and oxynitrides, this method's mean error, and its root-mean-square error in a change, were: density 1% low and 5% (45 cases); Young's modulus 18% low and 21% (29 cases); index 1% high and 3% (34 cases); dielectric constant κ 3% low and 37% (76 cases); Tauc gap 13% low and 23% (31 cases, and 1 with no value). Over amorphous materials of all sorts, they were 1% high and 2% for 50 bond lengths, and 1% high and 13% for 53 coordination numbers. No formation energy or thermal conductivity was compared. Those cases had ε∞ from VASP's finite field at one k-point, so the index and κ with our DFT code's ε∞ haven't been compared with measurements.", "properties": {"density": {"bar": "met", "least_change_taken_as_resolved": "12%"}, "Young's modulus": {"bar": "missed, with an error in a change of 21% (23% among films), against a bar of 11% and 64% for predicting no change", "least_change_taken_as_resolved": "26%"}, "refractive index": {"bar": "missed, with an error in a change of 4.1% among films, against a bar of 3.5% and 19% for predicting no change", "least_change_taken_as_resolved": "7%"}, "dielectric constant κ": {"bar": "missed, with an error in a change of 37% (45% among films), against a bar of 15% and 90% for predicting no change", "least_change_taken_as_resolved": "57%"}, "mean bond length": {"bar": "missed, with an error in a change of 2.7% among films, against a bar of 2% and 22% for predicting no change", "least_change_taken_as_resolved": "4%"}, "mean coordination number": {"bar": "missed, with an error in a change of 13% (15% among films), against a bar of 10% and 69% for predicting no change", "least_change_taken_as_resolved": "17%"}}}, "density_g_per_cm3": {"mean": 6.138, "standard_error": 0.066, "cells": 6}, "youngs_modulus_gpa": {"mean": 111.262, "standard_error": 8.897, "cells": 6}, "refractive_index": {"mean": 2.09, "standard_error": 0.01, "cells": 4}, "static_dielectric_constant": {"mean": 13.863, "standard_error": 0.448, "cells": 4}, "tauc_gap_ev": {"mean": 2.302, "standard_error": 0.05, "cells": 4}, "mean_coordination": {"mean": 5.323, "standard_error": 0.029, "cells": 6}, "mean_bond_length_angstrom": {"mean": 2.037, "standard_error": 0.003, "cells": 6}, "formation_energy_ev_per_atom": {"mean": -1.775, "standard_error": 0.008, "cells": 6}, "reuss_lower_bound_on_youngs_modulus_gpa": 92.64, "neighbours": {"O": {"Si": {"number": 0.117, "median_distance_angstrom": 1.634}, "Sn": {"number": 2.215, "median_distance_angstrom": 2.063}, "Zn": {"number": 0.782, "median_distance_angstrom": 2.023}}, "Si": {"O": {"number": 4.0, "median_distance_angstrom": 1.634}}, "Sn": {"O": {"number": 5.745, "median_distance_angstrom": 2.063}}, "Zn": {"O": {"number": 4.594, "median_distance_angstrom": 2.023}}}, "spectrum": {"note": "Near and below the gap it includes the defect states that so fast a quench leaves.", "photon_energy_ev": [1.3, 1.8, 2.3, 2.8, 3.3, 3.8, 4.3, 4.8, 5.3], "epsilon_2": [0.0, 0.011, 0.019, 0.109, 0.387, 0.701, 0.999, 1.217, 1.476]}, "notes_on_the_results": {"remarks": ["HSE06's highest filled and lowest empty levels at Γ, which may be a defect's, lie 2.13, 1.51, 2.04, 2.49 eV apart in the cells. It puts the six levels on each side of the gap 1.18 eV further apart, on average, than r²SCAN does.", "Tauc's line is fitted to the cells' mean r²SCAN spectrum of independent electrons, raised by that much, where α is 30,000 to 200,000 cm⁻¹. α first reaches 10,000 cm⁻¹ at 2.95 eV and 100,000 cm⁻¹ at 4.40 eV, in the mean spectrum without one cell whose r²SCAN gap is under 1 eV and under half of the widest cell's.", "The cells' own indices are 2.062, 2.088, 2.110, 2.099, and those cells' mean density is 6.157 g/cm³."]}, "run_times": ["r²SCAN response to a field in our DFT code, 4 runs (98 to 100 atoms): 28 to 32 s each on one H100."]}